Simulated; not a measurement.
{"molecule": "ZrF4(SMe2)", "what": "The cross section and rate for the ionisation of (dimethyl sulfide)tetrafluorozirconium by electrons, with its polarisability, in the gas", "formula": "C2H6F4SZr", "ligands": {"SMe2": "dimethyl sulfide"}, "about": "Each species is calculated as one molecule in vacuum, in its lowest form found. Molecules are chosen to fill series, and some have never been made.", "series": ["The ions of MF4(SMe2), in the gas", "The ions of Zr(SMe2)X4, in the gas", "The ions of ZrF4L (L neutral), in the gas"], "method": {"structure": "The lowest form found of the neutral, a singlet, from starts that the learned potential OrbMol-v2 proposed. It was relaxed in ωB97X-D3(BJ), in PySCF.", "cross_section": "The binary-encounter-Bethe (BEB) model of Kim and Rudd (Phys. Rev. A 50, 3954), a formula with no fitted constant, on the binding and kinetic energies of Hartree–Fock orbitals from PySCF 2.15.1. Those are in def2-TZVP. The level with the largest share (96%) of the orbital that ωB97X-D3(BJ)'s ion lacks is moved to ωB97M-V's vertical ionisation energy, as is any that lies above that, and the others keep Hartree–Fock's energies, which are often too deep. The rates depend strongly on those levels, so they're rougher than the peak. It's the total over all the ions that a collision gives, but leaves out excitation followed by autoionisation. Orbitals of like energies are listed together. Atoms beyond Ne have that basis uncontracted, and SBKJC core potentials, after Huo and Kim (Chem. Phys. Lett. 319, 576). Ionisation from those cores is left out.", "on_G₀W₀'s_levels": "The same sum, on ωB97X-D3(BJ)'s orbitals in that basis, with their binding energies from PySCF's G₀W₀ (density-fitted, by analytic continuation), and with no level moved. Each estimates a band of the photoelectron spectrum, without spin–orbit coupling, though beyond about 20 eV a real band often breaks up into satellites. Levels that DFT puts deeper than 40 eV only keep DFT's energies, and are marked so. A level's make-up is Löwdin's, in the free atoms' orbitals.", "dipole_and_polarisability": "ωB97M-V without its VV10 term, in PySCF, with all electrons in x2c-TZVPPall and diffuse functions. The polarisability is the electronic part alone, from the dipole in small static fields."}, "checks_against_measurements": ["On 1 measured peak cross section of a transition metal's compound, BEB on Hartree–Fock's levels is off by 0.30 Å² (2.0%), but that is too few to judge. BEB on G₀W₀'s levels is off by 9.7%.", "The rates, and the cross sections away from the peak, aren't checked.", "On 23 measured first photoelectron bands of transition metals' compounds (mostly closed shells), G₀W₀ is off by a mean of 0.25 eV (2.6%) and at most 0.7 eV, which passes the limit of 5% that was set beforehand. Their deeper levels aren't checked.", "On 16 measured polarisabilities (of hydrides, halides, three metallocenes and OsO4), ωB97M-V is off by a mean of 0.31 Å³ (3.6%), which passes the limit of 6% that was set beforehand, as do its trends. It had no case like this one, so this counts as unchecked."], "vertical_ionisation_energy_eV": {"ωB97M-V": 10.22, "PBE0-D3(BJ)": 10.05, "r²SCAN-D4": 9.86, "B2GP-PLYP-D3(BJ)": 10.19}, "Hartree–Fock_orbitals_[binding_eV,kinetic_eV,electrons]": [[11.1, 24.7, 2, "moved to the ionisation energy"], [13.2, 27.7, 2], [14.6, 29.4, 2], [16.2, 34.7, 2], [16.5, 68.5, 4], [16.7, 51.6, 2], [16.7, 80.0, 6], [17.0, 73.6, 2], [17.2, 58.8, 4], [17.9, 61.2, 4], [17.9, 74.0, 4], [18.1, 78.4, 2], [18.3, 65.0, 2], [23.1, 25.6, 2], [26.9, 34.0, 2], [30.3, 21.8, 2], [39.8, 89.2, 6], [41.8, 105.6, 2], [45.2, 59.4, 6], [70.8, 27.8, 2], [307.1, 435.9, 4], [714.6, 1013.4, 8]], "BEB_cross_section_Å²": {"12 eV": 0.263, "15 eV": 0.827, "20 eV": 3.05, "30 eV": 7.86, "50 eV": 12.7, "70 eV": 14.5, "100 eV": 15.0, "200 eV": 13.0, "500 eV": 8.21, "1000 eV": 5.13}, "its_peak": {"eV": 96, "Å²": 15.0}, "BEB_rate_coefficient_for_Maxwellian_electrons_m³_per_s": {"kT = 2 eV": {"value": 1.5e-16, "with_the_methods'_highest_and_lowest_ionisation_energies": [1.5e-16, 1.8e-16]}, "kT = 3 eV": {"value": 1.4e-15, "with_the_methods'_highest_and_lowest_ionisation_energies": [1.4e-15, 1.6e-15]}, "kT = 5 eV": {"value": 1.2e-14, "with_the_methods'_highest_and_lowest_ionisation_energies": [1.2e-14, 1.2e-14]}, "kT = 10 eV": {"value": 7.6e-14, "with_the_methods'_highest_and_lowest_ionisation_energies": [7.6e-14, 7.8e-14]}}, "on_G₀W₀'s_levels": {"G₀W₀_levels_[binding_eV,kinetic_eV,electrons,make-up]": [[10.5, 27.0, 2, "77% S 3p"], [12.5, 32.3, 2, "48% S 3p, 21% C 2p"], [13.9, 41.8, 2, "44% C 2p, 21% F 2p"], [14.1, 75.6, 2, "81% F 2p"], [14.3, 84.2, 6, "96% F 2p"], [14.5, 81.3, 4, "93% F 2p"], [15.1, 74.7, 4, "81% F 2p"], [15.2, 52.0, 4, "43% F 2p, 30% C 2p"], [15.7, 69.0, 2, "71% F 2p"], [15.7, 77.9, 4, "83% F 2p"], [15.9, 35.0, 2, "43% C 2p, 20% H 1s"], [16.4, 28.5, 4, "49% C 2p, 24% H 1s"], [20.7, 26.7, 2, "29% S 3s, 24% H 1s"], [23.9, 34.9, 2, "53% C 2s, 34% H 1s"], [26.2, 21.7, 2, "38% S 3s, 31% C 2s"], [34.7, 102.6, 6, "78% F 2s"], [35.8, 106.9, 2, "89% F 2s"], [39.8, 47.1, 6, "82% Zr 4p"], [62.2, 27.8, 2, "98% Zr 4s", "DFT's"], [281.0, 435.5, 4, "99% C 1s", "DFT's"], [673.0, 1012.9, 8, "100% F 1s", "DFT's"]], "BEB_cross_section_Å²": {"12 eV": 0.204, "15 eV": 0.95, "20 eV": 4.42, "30 eV": 10.1, "50 eV": 15.5, "70 eV": 17.3, "100 eV": 17.7, "200 eV": 15.1, "500 eV": 9.41, "1000 eV": 5.85}, "its_peak": {"eV": 92, "Å²": 17.7}, "BEB_rate_coefficient_for_Maxwellian_electrons_m³_per_s": {"kT = 2 eV": 1.7e-16, "kT = 3 eV": 1.8e-15, "kT = 5 eV": 1.5e-14, "kT = 10 eV": 9.7e-14}, "agreement": "Its first level, at 10.46 eV, is 2% above ωB97M-V's vertical ionisation energy. Its peak is 18% above that on Hartree–Fock's levels, and its rate at kT = 3 eV is 28% above theirs."}, "in_ωB97M-V": {"dipole_moment_D": 5.01, "mean_polarisability_Å³": 12.3}, "atoms_in_ωB97X-D3(BJ)_Å": "Zr 0.000 0.000 0.000; F 0.702 0.253 1.770; F -1.593 0.922 -0.554; F -0.665 -1.788 0.152; F 1.328 -0.223 -1.375; C 2.683 2.388 0.018; S 0.911 2.624 -0.153; C 0.768 2.936 -1.916; H 3.030 1.597 -0.662; H 2.865 2.085 1.058; H 3.210 3.329 -0.186; H -0.305 2.989 -2.143; H 1.243 3.894 -2.169; H 1.226 2.117 -2.488", "run_times": ["ωB97X-D3(BJ) relaxations of a neutral species, with its vibrations, and its single points in four functionals and with spin–orbit coupling, and its ions at that structure, its Hartree–Fock orbitals and its dipole in small fields, in PySCF (14 atoms): 996 s on 8 vCPUs (AMD EPYC).", "ωB97X-D3(BJ) single points of a neutral and its cation, with the neutral's Hartree–Fock orbitals and G0W0 levels, in PySCF (14 atoms): 166 s on 8 vCPUs (AMD EPYC)."]}